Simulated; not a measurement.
{"material": "amorphous Nb₀.₉Zr₀.₁O₂.₄₅ on GaSb", "family": "amorphous insulators on silicon, germanium and other cubic channels", "design": {"channel": "GaSb", "host": "Nb", "guest": "Zr", "share": 0.1, "nitrogen": 0}, "what": "one cell of amorphous Nb₀.₉Zr₀.₁O₂.₄₅", "formula": "Nb26Zr3O71", "method": "Quenched from the melt with the learned potential PET-MAD, which also gave the vibrations, and relaxed with its cell in r²SCAN (our DFT code). The gap with vibrations is from one snapshot, so its difference from the gap at rest is noisy. A gap is at Γ. It passes over one filled level for every 20 anions, and up to as many empty ones that are spread over fewer than ten atoms. Our DFT code is version 0.2.0, and VASP is version 6.6.1, in our patched build r10. PET-MAD gives forces in two ways, as the gradient of its energy and by a quicker direct prediction, which needn't agree with it. This cell was quenched with the gradient, and the glasses in the method's own check against measurements with the direct forces. The optical permittivity is from r²SCAN in VASP.", "check_against_measurements": {"summary": "This method failed its check, against internal photoemission from one group on 12 channels and photoemission from seven groups on silicon. Between channels, a change in the insulator's conduction edge over the channel's valence edge was 0.68 eV off (root mean square), where 0.5 was allowed and predicting no change gives 0.70. A change of insulator was 0.69 eV off for electrons, against 0.64, and 0.87 for holes, against 0.92. Without silica, both were about twice as far off as predicting no change. Against internal photoemission, the conduction edges of insulators other than silica lay 0.5 eV too low on silicon, on average, and 0.5 eV too high on germanium. Barriers for holes were 0.7 eV too high on average, and Al₂O₃'s and HfO₂'s on silicon 0.9 to 2.3 eV too high. Nine of the alloy channels weren't compared, SiGe among them. The channel's gap, which the barrier for electrons subtracts, is unchecked, as are the density, the permittivity and the bonds.", "properties": {}}, "caveats": ["By our own rule, a cell is partly crystallised if its cations' strongest Bragg peak is over half a perfect crystal's. Glassy ones have 0.15 to 0.4 of it, and some lie between.", "The hybrid's gaps of these glasses can miss those of real films by about 2 eV either way. Silica's is 9.9 eV against a measured 8.9 (Afanas'ev and Stesmans, 2000)."], "quench_ps": 13.8, "partly_crystallised": false, "density_g_cm3": 4.045, "optical_permittivity_zz": 4.293, "gap_ev": {"r2scan": 3.324, "hse06": 4.338, "dielectric_dependent_pbe0": 4.95, "dielectric_dependent_pbe0_with_vibrations": 4.713}, "cations": {"Nb": {"anions_around": 5.385, "median_bond_angstrom": 1.948}, "Zr": {"anions_around": 6.0, "median_bond_angstrom": 2.103}}, "largest_force_left_ev_angstrom": 0.043, "structure_from_learned_potential": {"lattice_angstrom": [[11.669, 0.0, 0.0], [0.0, 11.669, 0.0], [0.0, 0.0, 11.669]], "sites_fractional": [["Nb", 0.6854, 0.2815, 0.8555], ["O", 0.324, 0.6651, 0.9304], ["O", 0.3805, 0.2951, 0.6653], ["O", 0.4295, 0.7341, 0.761], ["Nb", 0.7594, 0.9988, 0.8456], ["Nb", 0.5891, 0.4566, 0.0994], ["Zr", 0.2582, 0.2502, 0.1876], ["Nb", 0.0686, 0.6689, 0.5785], ["O", 0.8937, 0.0426, 0.9488], ["O", 0.1913, 0.0305, 0.5642], ["O", 0.8798, 0.219, 0.1076], ["Nb", 0.2797, 0.5115, 0.0093], ["O", 0.0146, 0.0355, 0.2439], ["O", 0.0837, 0.0037, 0.032], ["O", 0.8534, 0.8537, 0.8579], ["Zr", 0.7692, 0.7451, 0.9941], ["Nb", 0.1506, 0.9627, 0.2181], ["O", 0.1879, 0.6463, 0.7127], ["Nb", 0.4851, 0.634, 0.8676], ["O", 0.6941, 0.3019, 0.3434], ["O", 0.8704, 0.199, 0.3351], ["O", 0.7384, 0.5665, 0.7021], ["O", 0.2768, 0.4299, 0.1392], ["O", 0.8344, 0.3025, 0.5741], ["O", 0.9976, 0.2388, 0.8827], ["Nb", 0.5054, 0.1449, 0.03], ["O", 0.4025, 0.868, 0.468], ["O", 0.5502, 0.8787, 0.2865], ["Nb", 0.0457, 0.0081, 0.6137], ["Nb", 0.0503, 0.6771, 0.1332], ["Nb", 0.1403, 0.4617, 0.3744], ["O", 0.5628, 0.3536, 0.95], ["O", 0.7813, 0.0308, 0.2121], ["O", 0.2773, 0.8705, 0.6833], ["Nb", 0.425, 0.3361, 0.8147], ["Nb", 0.7454, 0.2101, 0.2165], ["O", 0.8923, 0.8405, 0.3321], ["Nb", 0.5055, 0.2808, 0.5554], ["O", 0.5222, 0.4676, 0.2496], ["O", 0.484, 0.9948, 0.0548], ["Nb", 0.6795, 0.0033, 0.5945], ["O", 0.1459, 0.7993, 0.1682], ["O", 0.0651, 0.8433, 0.5849], ["O", 0.8043, 0.3834, 0.8471], ["O", 0.481, 0.4941, 0.7902], ["O", 0.9764, 0.4206, 0.7197], ["Nb", 0.4655, 0.4839, 0.3994], ["O", 0.0392, 0.9789, 0.7797], ["O", 0.4179, 0.2446, 0.1201], ["O", 0.2154, 0.7201, 0.4968], ["O", 0.7935, 0.1714, 0.7833], ["O", 0.8533, 0.609, 0.921], ["Nb", 0.0089, 0.9053, 0.9181], ["O", 0.7951, 0.5051, 0.3851], ["O", 0.5848, 0.2967, 0.7343], ["Nb", 0.8408, 0.3403, 0.4223], ["Nb", 0.8641, 0.5454, 0.7766], ["O", 0.1144, 0.5206, 0.5239], ["O", 0.129, 0.5817, 0.0275], ["O", 0.6904, 0.9176, 0.9746], ["O", 0.4889, 0.6449, 0.4166], ["O", 0.5557, 0.4338, 0.5317], ["O", 0.1286, 0.2349, 0.0815], ["O", 0.1877, 0.9191, 0.3645], ["O", 0.1956, 0.3148, 0.3299], ["O", 0.6827, 0.5714, 0.0827], ["Nb", 0.2516, 0.8717, 0.515], ["O", 0.1151, 0.5721, 0.2639], ["Nb", 0.8792, 0.992, 0.3465], ["Nb", 0.5495, 0.7972, 0.4204], ["O", 0.6595, 0.1431, 0.9484], ["Nb", 0.9973, 0.161, 0.0217], ["O", 0.4229, 0.1922, 0.8882], ["Nb", 0.2593, 0.7558, 0.7915], ["O", 0.3115, 0.4937, 0.4044], ["O", 0.2607, 0.0737, 0.198], ["O", 0.6193, 0.7006, 0.9088], ["Zr", 0.6414, 0.9409, 0.147], ["O", 0.9586, 0.7793, 0.0364], ["O", 0.9491, 0.6669, 0.4635], ["O", 0.8196, 0.9822, 0.6724], ["O", 0.724, 0.7932, 0.1499], ["O", 0.9676, 0.0332, 0.4771], ["O", 0.9665, 0.6539, 0.6995], ["O", 0.1458, 0.8161, 0.8929], ["O", 0.6069, 0.13, 0.173], ["O", 0.746, 0.0087, 0.4441], ["O", 0.0239, 0.1758, 0.6548], ["Nb", 0.9297, 0.272, 0.7318], ["O", 0.9082, 0.6361, 0.2061], ["O", 0.9898, 0.3926, 0.3857], ["Nb", 0.8363, 0.657, 0.3529], ["O", 0.59, 0.1433, 0.5573], ["O", 0.4353, 0.2972, 0.4184], ["O", 0.4515, 0.5351, 0.0228], ["O", 0.6073, 0.8648, 0.56], ["O", 0.6975, 0.337, 0.1217], ["O", 0.6997, 0.7276, 0.3955], ["O", 0.2906, 0.4023, 0.8922], ["O", 0.6244, 0.0064, 0.7568]]}, "structure_after_r2scan": {"lattice_angstrom": [[11.912, -0.114, 0.195], [-0.114, 11.317, 0.163], [0.195, 0.163, 11.655]], "sites_fractional": [["Nb", 0.6806, 0.2822, 0.8458], ["O", 0.3216, 0.6689, 0.9315], ["O", 0.3774, 0.2855, 0.6736], ["O", 0.4301, 0.7534, 0.7688], ["Nb", 0.762, 0.9953, 0.8459], ["Nb", 0.5793, 0.4538, 0.0934], ["Zr", 0.2548, 0.2538, 0.1764], ["Nb", 0.0823, 0.6701, 0.5786], ["O", 0.8901, 0.0437, 0.9463], ["O", 0.2016, 0.0474, 0.5476], ["O", 0.8772, 0.2268, 0.1066], ["Nb", 0.2738, 0.5146, 0.0042], ["O", 0.0175, 0.04, 0.2488], ["O", 0.0738, 0.0086, 0.0288], ["O", 0.8568, 0.8479, 0.8617], ["Zr", 0.765, 0.7349, 0.9953], ["Nb", 0.1457, 0.9634, 0.2131], ["O", 0.2005, 0.6509, 0.7124], ["Nb", 0.485, 0.6375, 0.8648], ["O", 0.6981, 0.3055, 0.3392], ["O", 0.8652, 0.1939, 0.3348], ["O", 0.756, 0.5968, 0.691], ["O", 0.2808, 0.4384, 0.1409], ["O", 0.8289, 0.2958, 0.577], ["O", 0.9908, 0.2488, 0.8783], ["Nb", 0.5086, 0.1417, 0.0392], ["O", 0.4116, 0.8783, 0.4659], ["O", 0.5574, 0.8653, 0.29], ["Nb", 0.0606, 0.0166, 0.607], ["Nb", 0.0458, 0.6713, 0.1324], ["Nb", 0.1409, 0.4532, 0.3746], ["O", 0.5619, 0.3592, 0.9389], ["O", 0.7816, 0.0295, 0.218], ["O", 0.2769, 0.8833, 0.6763], ["Nb", 0.4234, 0.3341, 0.8185], ["Nb", 0.7437, 0.2104, 0.2146], ["O", 0.8934, 0.8445, 0.3377], ["Nb", 0.4997, 0.2699, 0.5612], ["O", 0.5161, 0.4635, 0.2465], ["O", 0.488, 0.9867, 0.066], ["Nb", 0.6683, 0.991, 0.6074], ["O", 0.139, 0.7971, 0.1654], ["O", 0.0768, 0.8504, 0.5771], ["O", 0.7958, 0.3906, 0.8293], ["O", 0.4754, 0.4986, 0.781], ["O", 0.9719, 0.43, 0.705], ["Nb", 0.4586, 0.4697, 0.3965], ["O", 0.0377, 0.9827, 0.7726], ["O", 0.422, 0.2498, 0.124], ["O", 0.2275, 0.7235, 0.4977], ["O", 0.7933, 0.1709, 0.7818], ["O", 0.8524, 0.6025, 0.9217], ["Nb", 0.0064, 0.9052, 0.9152], ["O", 0.8008, 0.5053, 0.3978], ["O", 0.5807, 0.2907, 0.7275], ["Nb", 0.8401, 0.3396, 0.4247], ["Nb", 0.8693, 0.5574, 0.7703], ["O", 0.1191, 0.5177, 0.5234], ["O", 0.1236, 0.573, 0.0261], ["O", 0.689, 0.9103, 0.9761], ["O", 0.4869, 0.6373, 0.4239], ["O", 0.5509, 0.426, 0.5291], ["O", 0.1226, 0.2451, 0.0747], ["O", 0.196, 0.9219, 0.3558], ["O", 0.1916, 0.3031, 0.324], ["O", 0.6743, 0.5732, 0.0796], ["Nb", 0.2623, 0.8829, 0.5056], ["O", 0.116, 0.5654, 0.264], ["Nb", 0.8763, 0.0024, 0.3572], ["Nb", 0.5535, 0.7866, 0.4296], ["O", 0.657, 0.146, 0.9525], ["Nb", 0.994, 0.1684, 0.0185], ["O", 0.4258, 0.1878, 0.8979], ["Nb", 0.2625, 0.767, 0.7905], ["O", 0.3086, 0.4862, 0.3991], ["O", 0.2568, 0.0728, 0.1725], ["O", 0.6218, 0.6953, 0.8996], ["Zr", 0.6471, 0.9344, 0.1528], ["O", 0.9588, 0.7722, 0.0353], ["O", 0.957, 0.6684, 0.4733], ["O", 0.8067, 0.9673, 0.6813], ["O", 0.734, 0.7875, 0.154], ["O", 0.9658, 0.0389, 0.4852], ["O", 0.9864, 0.6662, 0.7086], ["O", 0.1445, 0.822, 0.8909], ["O", 0.6072, 0.1243, 0.18], ["O", 0.7455, 0.0003, 0.4564], ["O", 0.0295, 0.1865, 0.6495], ["Nb", 0.9281, 0.2757, 0.7244], ["O", 0.9122, 0.6331, 0.2192], ["O", 0.9907, 0.3831, 0.3927], ["Nb", 0.8445, 0.6663, 0.368], ["O", 0.5814, 0.1303, 0.5576], ["O", 0.4288, 0.2885, 0.4247], ["O", 0.4502, 0.5377, 0.0155], ["O", 0.5967, 0.8497, 0.577], ["O", 0.6849, 0.333, 0.114], ["O", 0.704, 0.7267, 0.4115], ["O", 0.2899, 0.395, 0.8966], ["O", 0.6214, 0.0094, 0.7677]]}, "run_times": ["r²SCAN and HSE06 on the channel's crystal in our DFT code (8 atoms): 64 s on 16 vCPUs (AMD EPYC).", "melt and quench of the insulator on the channel with PET-MAD, 10 runs (245 atoms): 671 to 1,405 s each on 16 vCPUs (AMD EPYC, Intel Xeon).", "r²SCAN relaxation of the stack in our DFT code, 10 runs (245 atoms): 485 to 828 s each on 16 vCPUs (AMD EPYC, Intel Xeon).", "melt, quench and vibrations of the glass with PET-MAD, on its energy's gradient, 6 runs (100 atoms): 3,254 to 3,373 s each on 4 vCPUs (AMD EPYC).", "r²SCAN relaxation of the glass in our DFT code, 6 runs (100 atoms): 130 to 1,316 s each on 16 vCPUs (AMD EPYC, Intel Xeon).", "levels of the glass in our DFT code, once with HSE06 and twice with dielectric-dependent PBE0, 6 runs (100 atoms): 239 to 862 s each on 16 vCPUs (AMD EPYC, Intel Xeon)."]}